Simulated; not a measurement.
{"formula": "Zn3TeS2", "space_group": "Cc", "property": "refractive index and optical absorption", "method": {"name": "r²SCAN by independent particles, moved to HSE06's gap, without excitons, local fields, phonons or spin–orbit coupling", "program": "dft", "known_error": "In our tests on 54 crystals with direct gaps over 1.2 eV, it missed the refractive index measured below the gap by 3% on average, while Abbe numbers were about a quarter too high, and absorption near the edge was often only half the measured."}, "notes": ["If p, d or f levels of Te form a band edge, spin–orbit coupling mixes them, which can shrink the spread between polarisations.", "The onsets share the error of HSE06's gap. In our tests on 150 semiconductors to which it gave 1 to 4 eV, HSE06 missed the measured gap by 0.3 eV on average, and was up to about 1 eV too narrow in ionic ones.", "The remaining notes are on the crystal's structure and ground state.", "The gap in r²SCAN is typically 20 to 30% too narrow, by our tests."], "caution": "Some of these results are doubtful; see the notes after them.", "structure": {"cell": {"a": 6.892, "b": 11.945, "c": 6.883, "beta": 109.36}, "sites": [["Zn", "4a", 0, 0.0814, 0], ["Zn", "4a", 0.0364, 0.2355, 0.5023], ["Zn", "4a", 0.0449, 0.3993, 0.0326], ["Te", "4a", 0.4021, 0.0859, 0.1348], ["S", "4a", 0.4005, 0.2568, 0.6368], ["S", "4a", 0.4022, 0.4171, 0.1359]], "relaxed_in": "r²SCAN", "starting_structure": "a calculated one from the Alexandria database"}, "values": {"refractive_index_at_long_wavelengths": 2.47, "electronic_permittivity": 6.09, "refractive_index_at_589_nm": 2.62, "refractive_index_at_589_nm_by_polarisation": {"at 34° from a": 2.61, "along b": 2.62, "at 15° from c": 2.63}, "birefringence_at_long_wavelengths": 0.007, "birefringence_at_589_nm": 0.017, "abbe_number": null, "onset_of_direct_absorption_at_1_per_μm_eV": 2.74, "onset_above_band_gap_eV": 0.15, "onset_of_direct_absorption_at_10_per_μm_eV": 3.85, "direct_absorption_at_589_nm_per_μm": 0, "efficiency_of_an_ideal_solar_cell_0.5_μm_thick_by_direct_absorption_percent": 8.5}, "ground_state": {"method": "r²SCAN", "program": "dft", "energy_above_hull_meV_per_atom": 42, "magnetic_order": "none"}, "notes_on_the_results": {"notes": ["Every transition is moved up by 0.53 eV, which makes the least direct gap 2.58 eV, as in HSE06. That is also its band gap.", "The transition across r²SCAN's least direct gap, at Γ, is allowed: its Kane energy 2|p|²/m is 3.3 eV, as a mean over polarisations.", "Some polarisation reaches 1 per μm at 2.61 eV, and at 2.82 eV all of them do, a spread of 0.21 eV.", "Up to 10 eV, the mean ε₂, smoothed, has a peak of 12 at 6.2 eV.", "The mean index rises by 0.1515 from 656 to 486 nm, for an Abbe number of 10.7, which doesn't count, since the crystal absorbs at or near those wavelengths.", "Sunlight (AM1.5G) offers 5.2 mA/cm² above the band gap of 2.58 eV, of which a film 500 nm thick on a mirror, with no reflection at its front, absorbs 4.0. With only the radiative loss of a perfect absorber with that gap, a film's efficiency would be 8.5%.", "Spin–orbit coupling, which is left out, narrows the least direct gap by 0.11 eV, and may move the onsets by as much."]}, "run_times": {"this_property": ["HSE06 single point (12 atoms, 36 k-points): 75 s on 16 vCPUs (Intel Xeon).", "r²SCAN single point with independent-particle optics, 2 runs (12 atoms, 4×4×4 k-mesh): 39 s (1 k-point for the optics, 21 empty bands) and 19 min (51 empty bands) on 4 vCPUs (Intel Xeon).", "Together these used 97 vCPU-minutes."]}}